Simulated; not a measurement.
{"formula": "CsKRuO4", "space_group": "P2_1/m", "property": "altermagnetism and spin splitting", "method": {"name": "r²SCAN", "program": "dft", "known_error": "Its classing of a given order agreed with a second analysis for all 137 antiferromagnets in our tests, so it is as sure as the calculated order and structure."}, "notes": ["These values belong to the calculated collinear order, which may well not be the real one, and another order would have others.", "In the calculated order, spins are opposed in half of the Ru–Ru pairs at 5.30 Å and in half at 5.35 Å. The real crystal's pattern can be another.", "The remaining notes are on the crystal's structure and ground state.", "r²SCAN can choose the wrong magnetic order, or give one to a crystal that really has none."], "caution": "The crystal's structure or ground state is in some doubt; see the notes after the results.", "structure": {"cell": {"a": 5.563, "b": 6.208, "c": 8.394, "beta": 104.15}, "sites": [["Cs", "2e", 0.1654, 0.25, 0.1216], ["K", "2e", 0.7886, 0.25, 0.4718], ["Ru", "2e", 0.4032, 0.25, 0.7324], ["O", "2e", 0.3009, 0.25, 0.5116], ["O", "2e", 0.7309, 0.25, 0.7816], ["O", "4f", 0.285, 0.0121, 0.7996]], "relaxed_in": "r²SCAN", "starting_structure": "a calculated one from the Alexandria database"}, "values": {"is_altermagnet": false, "largest_spin_moment_within_a_sphere_μB": 0.8}, "ground_state": {"method": "r²SCAN", "program": "dft", "energy_above_hull_meV_per_atom": 27, "magnetic_order": "antiferromagnetic"}, "notes_on_the_results": {"notes": ["It isn't an altermagnet, since a translation takes one spin's atoms to the other's, which makes the two spins' bands the same at every k-point. None of the orders that were searched is one.", "The remaining notes are on the crystal's structure and ground state.", "Without a U, the gap in r²SCAN of a compound with moments on an open d shell can be several times too narrow.", "The ground state leaves out spin–orbit coupling, which is strong on Ru, and can change or remove the moments, and with them the order and any gap."]}}